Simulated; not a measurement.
{"formula": "Sr2Pt3GeSi4", "space_group": "P-4m2", "property": "Bader charges", "method": {"name": "r²SCAN, with Bader's analysis of the density", "program": "our DFT code", "known_error": "In our tests on over 100 crystals, our DFT code's and VASP's mean charges of an element differed by 0.01 e in the median, and by about 0.3 e at most, in perchlorates, where our DFT code's match a calculation with all the electrons."}, "notes": ["Sites are numbered by element in the order of the structure's list, and are given only where an element's atoms differ by 0.05 e or more.", "A Bader charge is not an oxidation state: in a salt it's usually smaller, and in an alloy it also counts how the atoms share the space.", "Our own script averages the atoms' charges, and gives any maximum of the density on a bond between two like atoms of a non-metal or metalloid to those atoms.", "Electrons between the atoms, as in an electride, count as an atom's unless the density has a maximum there.", "The values leave out spin–orbit coupling."], "structure": {"cell": {"a": 4.322, "c": 9.971}, "sites": [["Sr", "2g", 0, 0.5, 0.253], ["Pt", "1a", 0, 0, 0], ["Pt", "2g", 0, 0.5, 0.6185], ["Ge", "1b", 0.5, 0.5, 0], ["Si", "1c", 0.5, 0.5, 0.5], ["Si", "1d", 0, 0, 0.5], ["Si", "2g", 0, 0.5, 0.8637]], "relaxed_in": "r²SCAN", "starting_structure": "a calculated one from the Alexandria database"}, "values": {"mean_charges_e": {"Sr": 1.39, "Pt": -1.62, "Ge": -0.25, "Si": 0.59}, "charges_of_unlike_sites_e": {"Pt1": -1.25, "Pt2": -1.81, "Si1": 0.84, "Si2": 0.83, "Si3": 0.34}, "mean_basin_volumes_Å3": {"Sr": 16.9, "Pt": 25.2, "Ge": 19.1, "Si": 14.4}}, "ground_state": {"method": "r²SCAN", "program": "our DFT code", "energy_above_hull_meV_per_atom": 40, "magnetic_order": "none"}, "run_times": {"this_property": ["Our DFT code, r²SCAN single point with Bader charges (10 atoms, 486 k-points): 43 s on 4 vCPUs (AMD EPYC)."]}}